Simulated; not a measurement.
{"formula": "Ti2Ir3Pt3", "space_group": "Pmmm", "property": "Mössbauer parameters", "of": {"nucleus": "193Ir"}, "method": {"name": "r²SCAN", "program": "dft", "known_error": "These runs use's own PAW data, which differ from the ground state's."}, "notes": ["Spin–orbit coupling is left out, which can move the gradients at and beside Ir and Pt. In our tests it moved some heavy elements' by next to nothing, and Bi's in Bi₂Se₃ by over half."], "caution": "Some of these results are doubtful; see the notes after them.", "values": {"sites": {"Ir1": {"isomer_shift_mm_per_s": 0.44, "quadrupole_splitting_mm_per_s": 0.96, "Vzz_1e21_V_per_m2": 5.67, "asymmetry": 0.78, "Vzz_axis": "along c"}, "Ir2": {"isomer_shift_mm_per_s": 0.11, "quadrupole_splitting_mm_per_s": -0.91, "Vzz_1e21_V_per_m2": -5.89, "asymmetry": 0.02, "Vzz_axis": "along b"}, "Ir3": {"isomer_shift_mm_per_s": 0.4, "quadrupole_splitting_mm_per_s": 0.66, "Vzz_1e21_V_per_m2": 4.3, "asymmetry": 0.12, "Vzz_axis": "along c"}}, "mean_isomer_shift_mm_per_s": 0.32}, "structure": {"cell": {"a": 3.878, "b": 3.925, "c": 7.668}, "sites": [["Ti", "2q", 0, 0, 0.2452], ["Ir", "1b", 0.5, 0, 0], ["Ir", "1d", 0.5, 0, 0.5], ["Ir", "1e", 0, 0.5, 0], ["Pt", "1g", 0, 0.5, 0.5], ["Pt", "2t", 0.5, 0.5, 0.2483]], "relaxed_in": "r²SCAN", "starting_structure": "a calculated one from the Alexandria database"}, "ground_state": {"method": "r²SCAN", "program": "dft", "energy_above_hull_meV_per_atom": 3, "magnetic_order": "none"}, "notes_on_the_results": {"notes": ["The parameters are for atoms at rest. Velocities are for the γ ray of 73 keV. The splitting has the sign of eQVzz, for the ground level's tabulated quadrupole moment Q of +751 mb (Stone, IAEA, INDC(NDS)-0833, 2021). A site's number counts its element's sites in the structure's order.", "At Ir3, a coarser mesh of k-points changes the quadrupole splitting by 0.04 mm/s.", "By Löwdin's projections in the DFT code, Ir1's d orbitals hold 7.96 electrons, and dxy + dx²−y² − (dxz + dyz)/2 − dz² is −0.04, with z along the axis of Vzz; Ir2's d orbitals hold 8.01 electrons, and dxy + dx²−y² − (dxz + dyz)/2 − dz² is +0.07, with z along the axis of Vzz; Ir3's d orbitals hold 7.95 electrons, and dxy + dx²−y² − (dxz + dyz)/2 − dz² is −0.06, with z along the axis of Vzz. These counts move charge from anions to cations, so they compare only between sites with like neighbours, and to about 0.03 electron. A positive imbalance makes Vzz more positive, but uneven p orbitals, which aren't counted, often outweigh it.", "The isomer shift is against Ir metal, from the density at the nucleus by a straight line that is fitted to the measured shifts of 7 sites. So few sites make the known error itself unsure, and five of them are complex ions, which we calculated in salts of our own choice."]}, "run_times": {"this_property": ["r²SCAN single point with electric field gradients (8 atoms, 3,360 k-points): 2.8 min on 4 vCPUs (Intel Xeon).", "r²SCAN single point with electric field gradients on a coarser k-mesh as a check (8 atoms, 1,568 k-points): 1.7 min on 4 vCPUs (Intel Xeon).", "r²SCAN single point (8 atoms, 800 k-points): 36 s on 4 vCPUs (AMD EPYC).", "Together these used 21 vCPU-minutes."]}}